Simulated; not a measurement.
{"formula": "KSrY(BO3)2", "space_group": "P2_1/m", "property": "relaxed structure and formation energy", "method": {"name": "r²SCAN", "program": "dft", "known_error": "On oxides and halides in our tests, it missed measured formation enthalpies by 0.07 eV per atom and volumes by 1% on average. Its competing phases and elements may have used any of our builds. Put on one zero, their energies agreed within 0.13 meV per atom in nine of ten, but about one magnetic run in fifty ended in another state."}, "notes": ["A learned potential took the relaxation's first steps, and DFT finished it. No distortion of lower symmetry was looked for, except any that an order of spins or orbitals brings, so the crystal may be unstable against one.", "The hull is built from a list of measured and predicted phases of these elements, in the same method. Most of those were relaxed by a learned potential and then loosely by DFT, which in a few left the potential's cell as it was.", "In our tests the cohesive energies of 22 transition metals missed by 0.4 eV per atom on average, and a compound carries its elements' errors in proportion.", "A label such as B1 counts that element's sites, in the structure's order.", "Our list of phases has no other structure of this formula, so none was compared.", "The gap in r²SCAN is typically 20 to 30% too narrow, by our tests."], "structure": {"cell": {"a": 6.575, "b": 5.367, "c": 8.527, "beta": 105.33}, "sites": [["K", "2e", 0.1642, 0.25, 0.0271], ["Sr", "2e", 0.3225, 0.25, 0.4547], ["Y", "2e", 0.7388, 0.25, 0.2446], ["B", "2e", 0.5783, 0.25, 0.8243], ["B", "2e", 0.9154, 0.25, 0.6484], ["O", "2e", 0.7037, 0.25, 0.9808], ["O", "2e", 0.744, 0.25, 0.5136], ["O", "4f", 0.0012, 0.526, 0.2867], ["O", "4f", 0.4877, 0.5292, 0.257]], "relaxed_in": "r²SCAN", "before_relaxation": {"source": "a calculated one from the Open Quantum Materials Database", "space_group": "P2_1/m", "cell": {"a": 6.528, "b": 5.367, "c": 8.494, "beta": 104.83}, "sites": [["K", "2e", 0.165, 0.25, 0.0265], ["Sr", "2e", 0.3213, 0.25, 0.4558], ["Y", "2e", 0.7386, 0.25, 0.2443], ["B", "2e", 0.5802, 0.25, 0.8239], ["B", "2e", 0.9139, 0.25, 0.6482], ["O", "2e", 0.7065, 0.25, 0.9806], ["O", "2e", 0.7409, 0.25, 0.5137], ["O", "4f", 0.0019, 0.5255, 0.2869], ["O", "4f", 0.486, 0.5284, 0.2573]]}}, "values": {"formation_energy_eV_per_atom": -3.052, "energy_above_hull_meV_per_atom": 0, "cohesive_energy_eV_per_atom": 6.34, "band_gap_eV": 4.65, "gap_is_direct": true, "least_direct_gap_eV": 4.65, "density_g_per_cm3": 3.81, "volume_Å3_per_atom": 13.19, "magnetic_order": "none", "dimensions_of_bonding": 3, "is_polar": false, "nearest_neighbours_Å": {"B–O": 1.37, "Y–O": 2.2, "Sr–O": 2.67, "K–O": 2.83}, "neighbours": {"K": "9 O at 2.83 to 3.08 Å [1 more O at 3.67 Å]", "Sr": "9 O at 2.67 to 2.74 Å", "Y": "6 O at 2.20 to 2.28 Å [YO₆ octahedron, angles 77 to 100°]", "B1 and B2": "3 O at 1.37 to 1.38 Å", "O1": "1 B at 1.37 Å, 1 Y at 2.20 Å and 3 K (2 at 2.83 and 1 at 2.95 Å)", "O2": "1 B at 1.38 Å, 1 Y at 2.28 Å and 3 Sr (1 at 2.68 and 2 at 2.74 Å)", "O3": "1 B at 1.38 Å, 1 Y at 2.23 Å, 1 Sr at 2.67 Å and 2 K at 2.87 and 3.08 Å", "O4": "1 B at 1.38 Å, 1 Y at 2.25 Å, 2 Sr at 2.69 and 2.72 Å and 1 K at 2.90 Å"}, "shortest_distances_of_other_pairs_Å": {"K–B": 3.21, "K–K": 3.4, "Sr–Sr": 3.51, "K–Sr": 3.52, "Sr–Y": 3.65, "K–Y": 3.71}, "lowest_mixture_of_other_formulas": [{"formula": "K3Y3(BO3)4", "space_group": "P2_1/c", "share_of_atoms": 0.5, "formation_energy_eV_per_atom": -3.009, "structure_is_from": "the Materials Project"}, {"formula": "KSr4(BO3)3", "space_group": "Ama2", "share_of_atoms": 0.386, "formation_energy_eV_per_atom": -2.992, "structure_is_from": "the Materials Project"}, {"formula": "YBO3", "space_group": "Cmcm", "share_of_atoms": 0.114, "formation_energy_eV_per_atom": -3.377, "structure_is_from": "the Materials Project"}], "energy_above_that_mixture_meV_per_atom": -7}, "notes_on_the_results": {"notes": ["Through its 9 O, Sr shares faces with 2 Sr and 1 Y, edges with 3 Y and 3 B, and corners with 2 Sr and 3 B. Through its 6 O, Y shares a face with 1 Sr, edges with 3 Sr, and corners with 6 B. Through its 3 O, B1 shares an edge with 1 Sr, and corners with 2 Sr and 3 Y. Through its 3 O, B2 shares edges with 2 Sr, and corners with 1 Sr and 3 Y. That count leaves out K.", "The formation energy is relative to bcc K, fcc Sr (ferromagnetic in r²SCAN, unlike the real metal; the moments lower that metal by about 8 meV per Sr atom), hcp Y (ferromagnetic in r²SCAN, unlike the real metal; the moments lower that metal by about 40 meV per Y atom), α-rhombohedral B and O₂ molecules.", "No moments survive from a start with parallel spins.", "The band gap is direct, at Γ."]}, "run_times": {"relaxation_and_ground_state": ["The learned potential PET-MAD, first guess at the structure, which DFT may not use (22 atoms): 31 s on 4 vCPUs (AMD EPYC).", "r²SCAN single point (22 atoms, 36 k-points, spin-polarised): 22 s on 4 vCPUs (Intel Xeon).", "r²SCAN single point (22 atoms, 144 k-points): 10 s on 16 vCPUs (Intel Xeon).", "r²SCAN relaxation (22 atoms, 36 k-points, 6 steps): 11 s on 16 vCPUs (Intel Xeon).", "r²SCAN single point with band energies (22 atoms, 36 k-points, bands at 96 k-points): 21 s on 16 vCPUs (Intel Xeon).", "r²SCAN single point with band energies (22 atoms, 36 k-points, bands at 21 k-points): 24 s on 4 vCPUs (Intel Xeon).", "Together these used 16 vCPU-minutes."]}}